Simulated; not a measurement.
{"formula": "Sc6Si2Te3Se", "space_group": "C2/m", "property": "electric field gradients and quadrupole couplings", "method": {"name": "r²SCAN", "program": "dft", "known_error": "In our tests on 74 crystals, 83 quadrupole couplings of various elements lay typically 10% from the measured ones, and within 25% four times in five, though small ones can be far off."}, "notes": ["The gradients are for atoms at rest. Vzz is the tensor's principal value of largest size. A coupling is the size of eQVzz/h, for the isotope's tabulated quadrupole moment Q (Stone, IAEA, INDC(NDS)-0833, 2021). A site's number counts its element's sites in the structure's order.", "Spin–orbit coupling is left out, which can move the gradients at and beside Te. In our tests it moved some heavy elements' by next to nothing, and Bi's in Bi₂Se₃ by over half."], "caution": "Some of these results are doubtful; see the notes after them.", "structure": {"cell": {"a": 17.638, "b": 3.983, "c": 8.126, "beta": 104.59}, "sites": [["Sc", "4i", 0.1645, 0, 0.6117], ["Sc", "4i", 0.1743, 0, 0.0649], ["Sc", "4i", 0.4867, 0, 0.2579], ["Si", "4i", 0.3326, 0, 0.1658], ["Te", "2a", 0, 0, 0], ["Te", "4i", 0.3368, 0, 0.6643], ["Se", "2c", 0, 0, 0.5]], "relaxed_in": "r²SCAN", "starting_structure": "a calculated one from the Alexandria database"}, "values": {"sites": {"Sc1": {"Vzz_1e21_V_per_m2": 2.44, "asymmetry": 0.12, "Vzz_axis": "along its bonds to Se and Te", "isotope": "45Sc", "quadrupole_coupling_size_MHz": 13.0, "highest_NQR_line_MHz": 2.77}, "Sc2": {"Vzz_1e21_V_per_m2": 0.39, "asymmetry": 0.88, "Vzz_axis": "at 66° to its shortest bond (to Si)", "isotope": "45Sc", "quadrupole_coupling_size_MHz": 2.05, "highest_NQR_line_MHz": 0.403}, "Sc3": {"Vzz_1e21_V_per_m2": -2.38, "asymmetry": 0.0, "Vzz_axis": "towards a neighbouring Si", "isotope": "45Sc", "quadrupole_coupling_size_MHz": 12.6, "highest_NQR_line_MHz": 2.71}, "Si": {"Vzz_1e21_V_per_m2": -0.26, "asymmetry": 0.68}, "Te1": {"Vzz_1e21_V_per_m2": 4.05, "asymmetry": 0.4}, "Te2": {"Vzz_1e21_V_per_m2": 3.58, "asymmetry": 0.28}, "Se": {"Vzz_1e21_V_per_m2": -1.81, "asymmetry": 0.14}}}, "ground_state": {"method": "r²SCAN", "program": "dft", "energy_above_hull_meV_per_atom": 9, "magnetic_order": "none"}, "notes_on_the_results": {"notes": ["At Si, Te1, Te2 and Se, a coarser mesh of k-points may change the gradient by up to a quarter, or by 0.04 × 10²¹ V/m² where it is small.", "Where the asymmetry is near 1, Vzz's sign and axis say little."]}, "run_times": {"this_property": ["r²SCAN single point with electric field gradients, 2 runs (12 atoms): 15 s (405 k-points) and 28 s (756 k-points) on 16 vCPUs (AMD EPYC)."]}}